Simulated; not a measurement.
{"formula": "HfMnRu2", "space_group": "P4/mmm", "property": "magnetic ground state among collinear orders", "method": {"name": "r²SCAN", "program": "dft", "known_error": "On metals of V to Ni other than oxides and halides in our tests, it told rightly whether a magnet has a net moment or is an antiferromagnet in 82 of 96, made strong magnets' net moments 14% too large on average, and gave moments to 13 of 22 that have no magnetic order. Its competing phases and elements may have used any of our builds. Put on one zero, their energies agreed within 0.13 meV per atom in nine of ten, but about one magnetic run in fifty ended in another state."}, "notes": ["The moments are spins alone, and a site's is that within a sphere whose radius is about 0.4 of its atom's shortest bond.", "The values with spin–orbit coupling rest on a further run, with no atom moved and the spins started along c. All the others leave it out.", "The polarisation is averaged over about 0.1 eV.", "Moments that are too large can reverse the polarisation's sign, as they do in iron.", "In our tests r²SCAN made most magnetic metals' net moments too large, a few by over half. A weak moment can be several times too large, and even a large one may not be real."], "caution": "Some of these results are doubtful; see the notes after them.", "values": {"magnetic_order": "ferromagnetic", "kind_of_order_is_decided_in_this_method": true, "net_moment_μB_per_formula_unit": 3.42, "magnetisation_T": 0.65, "site_moments_μB": {"Hf": -0.05, "Mn": 3.69, "Ru": -0.07}, "spin_polarisation_at_fermi_level_percent": 53, "with_spin_orbit": {"sizes_of_spin_moments_μB": {"Mn": 3.68}, "net_spin_moment_μB_per_formula_unit": 3.42}, "without_it_on_the_same_k_points": {"sizes_of_spin_moments_μB": {"Mn": 3.69}, "net_spin_moment_μB_per_formula_unit": 3.43}, "list_of_orders": [{"order": "parallel spins", "energy_meV_per_magnetic_atom": 0}, {"order": "spins opposed in none of the Mn–Mn pairs at 3.18 Å and 1/4 at 4.38 Å", "energy_meV_per_magnetic_atom": 5.6}, {"order": "spins opposed in none of the Mn–Mn pairs at 3.18 Å and half at 4.38 Å", "energy_meV_per_magnetic_atom": 47}, {"order": "spins opposed in all of the Mn–Mn pairs at 3.18 Å and all at 4.38 Å", "energy_meV_per_magnetic_atom": 65}]}, "structure": {"cell": {"a": 4.376, "c": 3.182}, "sites": [["Hf", "1a", 0, 0, 0], ["Mn", "1c", 0.5, 0.5, 0], ["Ru", "2e", 0, 0.5, 0.5]], "relaxed_in": "r²SCAN", "starting_structure": "a calculated one from the Alexandria database"}, "ground_state": {"method": "r²SCAN", "program": "dft", "energy_above_hull_meV_per_atom": 16}, "notes_on_the_results": {"notes": ["By their coarse meshes of k-points, the list's energies can be several meV off.", "This is the lowest state found from ten collinear starts. The list's distances and energies, per Mn, are from rougher runs with fewer k-points, on the structure relaxed from parallel spins. With the two compared states relaxed and with the full k-points, the best other state lies 9.4 meV per Mn higher. The best other state turns over less often than the simplest orders do, as with two layers up and two down, or unevenly, as with one spin in four. Against parallel spins, the lowest of the simplest lies at +47 meV per Mn with the full k-points. The list leaves out further states, from +66 up."]}}